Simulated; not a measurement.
{"formula": "BiAsTeSe2", "space_group": "R3m", "property": "large polarons", "method": {"name": "r²SCAN+rVV10, by Fröhlich's model and Feynman's solution of it, from the band masses, the Born charges and the vibrations at Γ, with the response to a field in r²SCAN", "program": "dft", "known_error": "In our tests on six simple semiconductors and halides, the electrons' coupling lay within 20% of the value that follows from measurements in five (listed by Devreese, arXiv:cond-mat/0004497) and was half of it in CuCl (whose measured phonon we took from memory), and holes, edges of d or f bands and compounds of Pb, Bi or Po weren't tested."}, "notes": ["Masses are in electron masses, at the polar phonons' energy from each band edge, and α is the Fröhlich coupling. The model leaves out short-range forces, which can trap a carrier whatever its α.", "The remaining notes are on the crystal's structure and ground state.", "The ground state's two gaps alone don't show whether spin–orbit coupling has inverted the bands.", "Without spin–orbit coupling, the gap in r²SCAN+rVV10 of a compound of Pb, Bi or Po can be far wider than the real one, as it is in PbTe and Bi₂Te₃.", "With spin–orbit coupling a gap in r²SCAN+rVV10 is usually too narrow, unless the bands are inverted, so it needn't be nearer the real one than the gap without."], "caution": "Some of these results are doubtful; see the notes after them.", "values": {"electron_frohlich_coupling": 0.317, "electron_polaron_binding_meV": 5.8, "electron_polaron_mass_m_e": 0.12, "hole_frohlich_coupling": 0.455, "hole_polaron_binding_meV": 8.5, "hole_polaron_mass_m_e": 0.28, "mean_longitudinal_polar_phonon_meV": 19}, "structure": {"cell": {"a": 4.049, "c": 29.335}, "sites": [["Bi", "3a", 0, 0, 0], ["As", "3a", 0, 0, 0.21], ["Te", "3a", 0, 0, 0.8235], ["Se", "3a", 0, 0, 0.3888], ["Se", "3a", 0, 0, 0.601]], "relaxed_in": "r²SCAN+rVV10", "starting_structure": "a calculated one, made by putting other elements into a structure from the Materials Project or the Crystallography Open Database and relaxing it with the learned potential PET-OMat"}, "ground_state": {"method": "r²SCAN+rVV10", "program": "dft", "energy_above_hull_meV_per_atom": 10, "magnetic_order": "none"}, "notes_on_the_results": {"notes": ["ε∞ is 23.29 and ε₀ is 118, and 1/ε∞ − 1/ε₀, as a mean over directions, is 0.0331. The longitudinal polar modes that screen most lie between 14 and 23 meV.", "Electrons, at Γ: the conductivity mass is 0.12, and α uses ⟨√m⟩² = 0.12. Summed over the polar modes, α is 0.32, and with a mean phonon of 18 meV the length √(ħ/2mω) is 41.3 Å. The polaron is bound by 5.8 meV, and its mass is 0.12.", "Holes, at Γ: the conductivity mass is 0.25, and α uses ⟨√m⟩² = 0.26. Summed over the polar modes, α is 0.46, and with a mean phonon of 19 meV the length √(ħ/2mω) is 28.3 Å. The polaron is bound by 8.5 meV, and its mass is 0.28.", "Spin–orbit coupling is left out. Where an edge is made of the levels of Bi or As or Te or Se, other than s levels, it can change that carrier's mass severalfold, and the other values change with the mass.", "With so narrow a calculated gap, ε∞ and a light band's mass can be far off, and the polarons' values with them.", "Spin–orbit coupling more than halves the gap in r²SCAN+rVV10, so these values, which leave it out, may be far off."]}, "run_times": {"this_property": ["r²SCAN+rVV10 finite-difference Γ-point phonons with their ground state (5 atoms, 338 k-points): 66 s on 16 vCPUs (AMD EPYC).", "r²SCAN DFPT permittivity and Born charges with their ground state (5 atoms, 338 k-points, further k-points of its own for the field's response): 35 s on 16 vCPUs (AMD EPYC).", "r²SCAN+rVV10 single point with band energies (5 atoms, 200 k-points, bands at 56 k-points): 15 s on 4 vCPUs (AMD EPYC).", "Together these used 28 vCPU-minutes."]}}